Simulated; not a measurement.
{"formula": "LiV2O3(PO4)", "space_group": "P2_1", "property": "Bader charges", "method": {"name": "r²SCAN+U (U = 1 eV on V), with Bader's analysis of the density", "program": "our DFT code", "known_error": "In our tests on over 100 crystals, our DFT code's and VASP's mean charges of an element differed by 0.01 e in the median, and by about 0.3 e at most, in perchlorates, where our DFT code's match a calculation with all the electrons."}, "notes": ["Sites are numbered by element in the order of the structure's list, and are given only where an element's atoms differ by 0.05 e or more.", "A Bader charge is not an oxidation state: in a salt it's usually smaller, and in an alloy it also counts how the atoms share the space.", "Our own script averages the atoms' charges, and gives any maximum of the density on a bond between two like atoms of a non-metal or metalloid to those atoms.", "The remaining notes are on the crystal's structure and ground state.", "r²SCAN+U can choose the wrong magnetic order, or give one to a crystal that really has none.", "A U can give moments to a compound with one d electron that really has none, as it does the metal SrVO₃, and VO₂, whose ions really pair."], "caution": "The crystal's structure or ground state is in some doubt; see the notes after the results.", "structure": {"cell": {"a": 4.9, "b": 9.771, "c": 4.929, "beta": 97.78}, "sites": [["Li", "2a", 0.1786, 0, 0.0395], ["V", "2a", 0.3484, 0.7158, 0.8594], ["V", "2a", 0.3758, 0.5241, 0.3738], ["P", "2a", 0.089, 0.2687, 0.6836], ["O", "2a", 0.0759, 0.8149, 0.0921], ["O", "2a", 0.0896, 0.6724, 0.5203], ["O", "2a", 0.1593, 0.394, 0.524], ["O", "2a", 0.1993, 0.5646, 0.0527], ["O", "2a", 0.3497, 0.1872, 0.8059], ["O", "2a", 0.4178, 0.8806, 0.7668], ["O", "2a", 0.4409, 0.0907, 0.3122]], "relaxed_in": "r²SCAN+U (U = 1 eV on V)", "starting_structure": "a calculated one from the Alexandria database"}, "values": {"mean_charges_e": {"Li": 0.91, "V": 2.23, "P": 3.9, "O": -1.32}, "charges_of_unlike_sites_e": {"O1": -1.54, "O2": -1.47, "O3": -1.46, "O4": -1.1, "O5": -1.52, "O6": -1.07, "O7": -1.11}, "mean_basin_volumes_Å3": {"Li": 3.1, "V": 7.3, "P": 2.7, "O": 13.8}}, "ground_state": {"method": "r²SCAN+U", "program": "our DFT code", "energy_above_hull_meV_per_atom": 65, "magnetic_order": "ferromagnetic", "kind_of_order_is_decided_in_this_method": false}, "notes_on_the_results": {"notes": ["The remaining notes are on the crystal's structure and ground state.", "The magnetic order is undecided, since the lowest states are too close to rank with confidence.", "The gap depends on the order: in r²SCAN+U and on the same k-points, another state, with opposed spins and no net moment, has a gap that is 0.13 eV wider."]}, "run_times": {"this_property": ["Our DFT code, r²SCAN+U single point with Bader charges (22 atoms, 224 k-points, spin-polarised): 83 s on 16 vCPUs (Intel Xeon)."]}}